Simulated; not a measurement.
{"formula": "Cs2NaTlSb2", "space_group": "Ibam", "property": "Mössbauer parameters", "of": {"nucleus": "121Sb"}, "method": {"name": "r²SCAN+rVV10", "program": "dft", "known_error": "In our tests its isomer shifts missed 16 measured ones by 0.5 mm/s on average, and its quadrupole couplings missed 83 measured ones of various elements, three of them Sb's, by 10% in the median."}, "notes": ["The parameters are for atoms at rest. Velocities are for the γ ray of 37.13 keV. The coupling is eQVzz, for the ground level's tabulated quadrupole moment Q of −543 mb (Stone, IAEA, INDC(NDS)-0833, 2021).", "The isomer shift is against InSb, from the density at the nucleus by a straight line that is fitted to the measured shifts of 16 sites. In our tests that line put InSb itself at +0.47 mm/s, and not at zero. How well it ranks similar crystals hasn't been tested.", "Spin–orbit coupling is left out, which can move the gradients at and beside Tl and Sb. In our tests it moved some heavy elements' by next to nothing, and Bi's in Bi₂Se₃ by over half.", "The remaining notes are on the crystal's structure and ground state.", "The ground state's two gaps alone don't show whether spin–orbit coupling has inverted the bands.", "With spin–orbit coupling a gap in r²SCAN+rVV10 is usually too narrow, unless the bands are inverted, so it needn't be nearer the real one than the gap without."], "caution": "The crystal's structure or ground state is in some doubt; see the notes after the results.", "values": {"sites": {"Sb": {"isomer_shift_mm_per_s": 0.08, "quadrupole_coupling_mm_per_s": 12.5, "Vzz_1e21_V_per_m2": -28.5, "asymmetry": 0.06, "Vzz_axis": "at 89° to its shortest bond (to Tl)"}}}, "structure": {"cell": {"a": 7.41, "b": 17.164, "c": 7.42}, "sites": [["Cs", "8j", 0.24, 0.1702, 0], ["Na", "4a", 0, 0, 0.25], ["Tl", "4b", 0.5, 0, 0.25], ["Sb", "8j", 0.2247, 0.4041, 0]], "relaxed_in": "r²SCAN+rVV10", "starting_structure": "a calculated one from the Open Quantum Materials Database"}, "ground_state": {"method": "r²SCAN+rVV10", "program": "dft", "energy_above_hull_meV_per_atom": 0, "magnetic_order": "none"}, "notes_on_the_results": {"notes": ["By Löwdin's projections, Sb's valence shell holds 1.60 s and 3.82 p electrons, of which the p orbital along the axis of Vzz holds 1.51 electrons, and the two across it 1.15 each on average. These counts move charge from anions to cations, so they compare only between sites with like neighbours, and to about 0.03 electron. In our tests such counts followed large changes of a gradient, but not always those of about 10%. In a few test crystals an s electron was worth about −19 mm/s of shift, and a p electron +1.", "The remaining notes are on the crystal's structure and ground state.", "In r²SCAN+rVV10, a gap as narrow as this crystal's is often half the real one, or less."]}, "run_times": {"this_property": ["r²SCAN+rVV10 single point with electric field gradients (12 atoms, 75 k-points): 43 s on 4 vCPUs (Intel Xeon).", "r²SCAN+rVV10 single point (12 atoms, 75 k-points): 55 s on 4 vCPUs (Intel Xeon).", "Together these used 6.5 vCPU-minutes."]}}